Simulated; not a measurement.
{"step": "Cu(acac)* → Cu* + acac*", "abbreviations": {"acac": "acetylacetonate, C5H7O2"}, "face": "η₂-CuAl(001)", "about": "Part of a network of reactions for the thermal atomic layer deposition of CuAl on itself. The slab was cut from the crystal at rev-vdW-DF2's lattice (a = 12.064, b = 4.085, c = 6.914 Å), and is 11.3 Å thick, with its lowest 70% of atoms held and Al and Cu outermost. That cell is monoclinic, with β = 124.9°. In rev-vdW-DF2 it had the lowest surface energy of 43 endings of 6 low-index faces that aren't polar, each in its smallest cell, at chemical potentials midway between those of the film's equilibria with its two neighbouring solids. In rev-vdW-DF2's tests of this slab with Cl, CO and an adatom, a finer k-mesh than the energies' moved an energy of adsorption by up to 0.02 eV (1.6%), a wider cell (where the site was the same) by 0.01 eV (1.1%), and more held layers by 0.05 eV (3.6%), where the percentages are of those energies' mean size. The film is taken to be this form of the crystal, though it may grow in another, or be amorphous.", "method": "Plane-wave PAW DFT in our DFT code. rev-vdW-DF2 made the structures and vibrations, from starts that learned potentials proposed, and r²SCAN+rVV10, optB88-vdW and RPBE are single points on those structures. optB88-vdW is close kin to rev-vdW-DF2, so their agreement shows little, and RPBE has no dispersion, so it binds large fragments too weakly. A star marks what is adsorbed. Each fragment is alone in its cell on a clean face, where a film that grows is crowded and rough. Energies are electronic, with no zero-point energy unless they say so. The slab is Al60Cu55, with its lowest 80 atoms held, in a cell of 1.23 nm² by 30 Å, with a dipole correction. Its k-mesh is 2×2 shifted for structures and 3×3 shifted for energies, which are extrapolated from a Gaussian smearing of 0.2 eV. Each energy had a search for lower electronic states. rev-vdW-DF2's also tested for a magnet, and the other methods have spin only where it found one. Wavenumbers are with the slab held still, so by the reduced mass the stretch of a bond to one of its atoms is too low, by up to about half where that atom is much the lighter. Reactants and products are each at their lowest found, and apart, from runs that aren't among those timed here. Atoms count as bonded within 1.22 times the sum of their covalent radii plus 0.1 Å, and hollows of different stacking aren't told apart.", "search": "The learned potential PET-MAD began 32 scans, and refined the lowest, which it also tried at 24 other places. Another learned potential climbed from 32 copies of the lowest tops. DFT tried 1 of the lowest paths, and a lower one may exist. Moves between sites and conformers are taken to be faster than the step. One calculator jumped between all these structures, which is the likely cause of any warning on its trajectory's energy.", "known_errors": ["Against 15 barriers of small molecules on Ru, Rh, Ir and NiAl, derived from measurements (three are those of functionals that match molecular beams, one of them RPBE), the mean absolute error was 0.41 eV (46% of the mean size) in rev-vdW-DF2, 0.50 (55%) in r²SCAN+rVV10, 0.35 (39%) in optB88-vdW and 0.16 (18%) in RPBE. On average rev-vdW-DF2 put the 7 from the gas 0.56 eV (77%) too low, the 5 splittings on the surface 0.29 eV (31%) too low and the 3 recombinations 0.28 eV (22%) too high. In rev-vdW-DF2, 29 differences between them of over 0.2 eV (0.87 on average) were 58% off, and 86% had the right sign. So rev-vdW-DF2 missed our pass mark (0.2 eV and 25%, with differences under 50% off and 85% right in sign). RPBE met it. Trends between faces are barely tested. No measured case had a halogen, a precursor or a large ligand, or was on Mo or a silicide.", "In all 26 whole reactions that were checked against tabulated enthalpies (of metal halides, carbonyls and RuO₄), all four methods put the way from the gaseous precursor to the film too far uphill, by a mean 1.6 to 1.9 eV a molecule (47% to 57% of the mean size). Their spread doesn't show this error, and how it's shared among the steps is unknown.", "A random 162 steps were searched again on PET-MAD alone, about three times as hard and from another seed. In rev-vdW-DF2 its top was over 0.1 eV lower (about 14% of a typical barrier) in 24, and that much higher in 11. Only 10 of the lower ones were converged saddles that lead to the products, and those were at most 0.5 eV lower.", "As a test of the program alone, VASP made r²SCAN+rVV10 single points on the same structures for 1099 steps of smaller fragments without spin. Its barriers differed from our DFT code's by a mean 0.004 eV (0.6% of their mean size), and by at most 0.03."], "outcome": "The top is a saddle that was converged on DFT's forces, with a negative curvature along its mode. DFT relaxations from its two sides gave the structures before and after it. Those could stop at 0.05 eV/Å, so either may be a shelf and no true minimum.", "top_above_the_reactants_eV": {"rev-vdW-DF2": 0.61, "r²SCAN+rVV10": 0.72, "optB88-vdW": 0.62, "RPBE": 0.17, "range": "0.55 eV, 104% of their mean size (0.11 eV without RPBE)"}, "reaction_energy_eV": {"rev-vdW-DF2": 0.08, "r²SCAN+rVV10": 0.22, "optB88-vdW": 0.07, "RPBE": -0.35, "range": "0.57 eV, 317% of their mean size (0.15 eV without RPBE)", "signs": "differ, but only by RPBE's"}, "rates": {"about": "By transition-state theory, at kT/h over the highest in free energy of the top and the two sides, with no tunnelling, diffusion or count of equivalent paths. Where two fragments meet, a constant is per site, and is to be multiplied by both coverages. The adsorbate's atoms vibrate harmonically on a rigid slab, with imaginary modes and those under 50 cm⁻¹ raised to that, which understates the entropy of what is loosely bound.", "°C": [200, 300, 400], "forward": {"rev-vdW-DF2_zero_point_change_to_the_top_eV": 0.01, "rev-vdW-DF2_prefactor_over_the_top_at_300_°C_per_s": "3.3e+14", "log10_rate_constant_per_s": {"rev-vdW-DF2": [7.9, 9.1, 9.9], "r²SCAN+rVV10": [6.7, 8.1, 9.1], "optB88-vdW": [7.8, 9.1, 9.9], "RPBE": [12.6, 13.0, 13.1], "range": [5.9, 4.9, 4.0], "range_without_RPBE": [1.2, 1.0, 0.8]}}, "backward": {"rev-vdW-DF2_zero_point_change_to_the_top_eV": -0.01, "rev-vdW-DF2_prefactor_over_the_top_at_300_°C_per_s": "4.8e+12", "log10_rate_constant_per_s": {"rev-vdW-DF2": [7.1, 8.1, 8.8], "r²SCAN+rVV10": [7.4, 8.4, 9.0], "optB88-vdW": [7.0, 8.0, 8.7], "RPBE": [7.2, 8.2, 8.8], "range": [0.4, 0.4, 0.3], "range_without_RPBE": [0.4, 0.4, 0.3]}}}, "in_rev-vdW-DF2": {"apart": {"Cu(acac)*": "Cu to 3 Al and 2 Cu; C to 1 Al; O to 1 Al (×2)", "Cu*": "Cu to 3 Al and 2 Cu", "acac*": "O to 1 Al (×2)"}, "along_the_path": {"before": {"eV_against_the_top_on_the_structures_mesh": -0.33, "parting_Cu1–O7_Å": 2.13, "bonded": "Cu to 3 Al and 2 Cu; O to 1 Al (×2)"}, "top": {"eV_against_the_top_on_the_structures_mesh": 0.0, "parting_Cu1–O7_Å": 3.33, "bonded": "Cu to 2 Al and 2 Cu; O to 1 Al (×2)"}, "after": {"eV_against_the_top_on_the_structures_mesh": -0.52, "parting_Cu1–O7_Å": 4.55, "bonded": "Cu to 3 Al and 2 Cu; O to 1 Al (×2)"}}, "at_the_top": {"bonds_to_the_slab_Å": {"Cu1–Al(s)": [2.35, 2.38], "Cu1–Cu(s)": [2.58, 2.79], "O7–Al(s)": [1.78], "O15–Al(s)": [1.8]}, "own_bonds_Å": {"C2–C6": 1.5, "C6–O7": 1.28, "C6–C8": 1.4, "C8–C10": 1.4, "C10–C11": 1.5, "C10–O15": 1.29}, "bader_charge_e": -1.7, "bader_charges_e": {"Cu1": -0.64, "C2": 0.01, "C6": 0.76, "O7": -1.37, "C8": -0.04, "C10": 0.76, "C11": 0.01, "O15": -1.36}, "work_function_eV": {"clean": 4.09, "with_it": 3.37}, "d_band_centre_of_the_bonded_atoms_when_clean_eV": -3.82, "largest_move_of_a_slab_atom_Å": 0.38, "wavenumbers_cm-1": "49i 30 35 52 91 104 110 128 142 153 161 180 189 319 356 448 488 510 610 624 787 940 942 994 1004 1010 1034 1194 1263 1338 1341 1379 1408 1412 1419 1436 1516 1521 2895 2931 2978 2987 3049 3051 3115", "structure_Å": "Cu1 0.00 0.00 1.14; C2 -2.45 -0.25 3.94; H3 -3.21 -1.04 3.85; H4 -2.27 -0.03 5.00; H5 -1.53 -0.65 3.48; C6 -2.88 0.95 3.16; O7 -3.14 0.76 1.92; C8 -2.97 2.22 3.76; H9 -2.70 2.29 4.81; C10 -3.34 3.40 3.10; C11 -3.32 4.72 3.81; H12 -2.58 5.37 3.31; H13 -4.29 5.21 3.70; H14 -3.05 4.62 4.87; O15 -3.73 3.41 1.87; Cu(s) 1.41 0.17 -1.26; Cu(s) -1.19 -0.17 -1.14; Al(s) 0.07 2.00 -0.14; Al(s) 0.22 -2.05 0.01; Al(s) -3.29 0.23 0.22; Al(s) -3.49 3.86 0.15"}}, "run_times": ["a search for a fragment's poses with the learned potential PET-MAD (130 atoms): 1,705 s on 16 vCPUs (AMD EPYC).", "a search for a step's saddles with the learned potential PET-MAD (130 atoms): 2,082 s on 16 vCPUs (AMD EPYC).", "rev-vdW-DF2 search for a saddle and its ends in our DFT code, with the learned potential PET-MAD choosing the steps (130 atoms): 1,049 s on 16 vCPUs (Intel Xeon).", "rev-vdW-DF2 relaxation of a slab in our DFT code (115 atoms): 109 s on 16 vCPUs (Intel Xeon).", "rev-vdW-DF2 single point on a slab in our DFT code, with a search for lower electronic states, 3 runs (115 to 130 atoms): 36 to 595 s each on 16 vCPUs (AMD EPYC, Intel Xeon).", "r²SCAN+rVV10 single point on a slab in our DFT code, with a search for lower electronic states, 2 runs (115 to 130 atoms): 228 to 271 s each on 16 vCPUs (AMD EPYC).", "optB88-vdW single point on a slab in our DFT code, with a search for lower electronic states, 2 runs (115 to 130 atoms): 89 to 135 s each on 16 vCPUs (AMD EPYC, Intel Xeon).", "RPBE single point on a slab in our DFT code, with a search for lower electronic states, 2 runs (115 to 130 atoms): 83 to 85 s each on 16 vCPUs (AMD EPYC).", "searches for saddles and their ends with a learned potential, and not DFT (130 atoms): 35 s on one shared H100.", "rev-vdW-DF2 force constants of an adsorbate by finite differences in our DFT code, 3 runs (130 atoms): 700 to 1,519 s each on 16 vCPUs (AMD EPYC, Intel Xeon)."]}